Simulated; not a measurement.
{"formula": "HgGeS", "space_group": "P3m1", "property": "surface energy and band edges", "of": {"face": "(0 0 0 1)", "terminations": ["Hg, with Ge at 2.92 Å beneath it as cut", "S, with Ge at 1.35 Å beneath it as cut"]}, "method": {"name": "r²SCAN+rVV10 on a slab", "program": "dft"}, "notes": ["The cut breaks no bond between nearest neighbours.", "The slab's two sides differ, so its energy and stress are their means, and any pair of numbers is in the order of the terminations.", "The slab is bare and stoichiometric. A learned potential (PET-OMat) chose its cut.", "The values leave out spin–orbit coupling.", "The remaining notes are on the crystal's structure and ground state.", "Without spin–orbit coupling, a narrow gap in r²SCAN+rVV10 of a compound of Sb, Te, Hg or Tl can be too wide as well as too narrow."], "caution": "Some of these results are doubtful; see the notes after them.", "values": {"mean_surface_energy_J_per_m2": null, "ionisation_energy_eV": null, "electron_affinity_eV": null}, "structure": {"cell": {"a": 3.438, "c": 7.331}, "sites": [["Hg", "1a", 0, 0, 0], ["Ge", "1b", "1/3", "2/3", 0.3986], ["S", "1c", "2/3", "1/3", 0.5833]], "relaxed_in": "r²SCAN+rVV10", "starting_structure": "a calculated one from the Alexandria database", "slab": {"atoms": 9, "thickness_A": 22.0, "surface_cell": {"a": 3.44, "b": 3.44, "gamma": 120.0}}}, "ground_state": {"method": "r²SCAN+rVV10", "program": "dft", "energy_above_hull_meV_per_atom": 83, "magnetic_order": "none"}, "notes_on_the_results": {"notes": ["As cut, the slab seems to have an electric field inside, from a polar cut or from charge that passes between its sides, and it wasn't relaxed. Another termination of this face needn't have one. Such a field tilts a slab's levels, and makes its energy depend on its thickness. So its figures are unreliable, and none is given as a value."], "on_the_method": {"known_error": "None applies, since it gives no value."}}, "run_times": {"this_property": ["The learned potential PET-OMat, first guess at the structure, which DFT may not use (3 atoms): 20 s on 4 vCPUs (Intel Xeon).", "The learned potential PET-OMat, screening and relaxations of candidate slabs (at most 128 atoms, 13 faces): 2.6 min on 16 vCPUs (AMD EPYC).", "r²SCAN+rVV10 single point, 3 runs: from 8 s (3 atoms, 405 k-points) to 16 s (9 atoms, 81 k-points, cell with vacuum) on 4 vCPUs (AMD EPYC), summing to 39 s.", "r²SCAN+rVV10 single point with band energies (3 atoms, 243 k-points, bands at 1 k-point): 7 s on 4 vCPUs (AMD EPYC).", "HSE06 single point with band energies (3 atoms, 243 k-points, bands at 6 k-points): 14 s on 16 vCPUs (AMD EPYC).", "Together these used 50 vCPU-minutes.", "These runs were for 2 cuts of its faces together."]}}